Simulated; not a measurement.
{"formula": "Cs2TcICl5", "space_group": "I4mm", "property": "refractive index and optical absorption", "method": {"name": "r²SCAN+rVV10 by independent particles, moved to HSE06's gap, without excitons, local fields, phonons or spin–orbit coupling", "program": "dft", "known_error": "We have no test on magnets, and in our tests on 54 other crystals with direct gaps over 1.2 eV, it missed the refractive index measured below the gap by 3% on average."}, "notes": ["In a magnet one shift for all transitions is crude, and those within an ion's own shell, which colour many such crystals, are missing. If p, d or f levels of I form a band edge, spin–orbit coupling mixes them, which can brighten a weak or forbidden transition, though not one that parity forbids.", "Spin–orbit coupling, which is left out, may change the gap and this spectrum.", "The onsets share the error of HSE06's gap. In our one test on a magnet of a 4d or 5d metal HSE06's gap was about 2 eV wider than the measured one, and in 44 magnetic insulators of 3d metals it missed by 0.7 eV on average.", "The remaining notes are on the crystal's structure and ground state.", "Without a U, the gap in r²SCAN+rVV10 of a compound with moments on an open d shell can be several times too narrow.", "With spin–orbit coupling a gap in r²SCAN+rVV10 is usually too narrow, so it needn't be nearer the real one than the gap without.", "r²SCAN+rVV10 can choose the wrong magnetic order, or give one to a crystal that really has none."], "values": {"refractive_index_at_long_wavelengths": 1.97, "electronic_permittivity": 3.88, "refractive_index_at_589_nm": 2.09, "refractive_index_at_589_nm_by_polarisation": {"across c": 2.03, "along c": 2.21}, "birefringence_at_long_wavelengths": 0.108, "birefringence_at_589_nm": 0.178, "abbe_number": null, "onset_of_direct_absorption_at_1_per_μm_eV": 2.74, "onset_above_band_gap_eV": 0.12, "onset_of_direct_absorption_at_10_per_μm_eV": 2.82, "direct_absorption_at_589_nm_per_μm": 0, "efficiency_of_an_ideal_solar_cell_0.5_μm_thick_by_direct_absorption_percent": 7.8}, "structure": {"cell": {"a": 7.563, "c": 9.93}, "sites": [["Cs", "4b", 0, 0.5, 0], ["Tc", "2a", 0, 0, 0.2494], ["I", "2a", 0, 0, 0.9758], ["Cl", "2a", 0, 0, 0.4894], ["Cl", "8c", 0.2216, 0.2216, 0.2481]], "relaxed_in": "r²SCAN+rVV10", "starting_structure": "a calculated one from the Alexandria database"}, "ground_state": {"method": "r²SCAN+rVV10", "program": "dft", "energy_above_hull_meV_per_atom": 18, "magnetic_order": "antiferromagnetic"}, "notes_on_the_results": {"notes": ["Every transition is moved up by 0.80 eV, which makes the least direct gap 2.62 eV, as in HSE06. That is also its band gap.", "The transition across r²SCAN+rVV10's least direct gap is forbidden or nearly so: its Kane energy 2|p|²/m is under 0.01 eV. The first transition at that point whose mean Kane energy is 1 eV or more lies 1.63 eV higher.", "The polarisations' onsets lie close together: their spread, from where one reaches 1 per μm to where all do, is 0.06 eV.", "Up to 10 eV, the mean ε₂, smoothed by 0.1 eV, has 6 peaks, of which the lowest in energy and the most prominent are 2.0 at 3.0 eV, 5.2 at 4.6 eV, 2.6 at 5.4 eV and 2.3 at 6.2 eV.", "The mean index rises by 0.1670 from 656 to 486 nm, for an Abbe number of 6.5, which doesn't count, since the crystal absorbs at or near those wavelengths.", "Sunlight (AM1.5G) offers 4.8 mA/cm² above the band gap of 2.62 eV, of which a film 500 nm thick on a mirror, with no reflection at its front, absorbs 3.7. With only the radiative loss of a perfect absorber with that gap, a film's efficiency would be 7.8%."]}, "run_times": {"this_property": ["HSE06 single point with band energies (18 atoms, 3×3×3 k-mesh, bands at 5 k-points, spin-polarised): 98 s on 16 vCPUs (Intel Xeon).", "r²SCAN+rVV10 single point with independent-particle optics (18 atoms, 64 k-points, 194 bands, k·p interpolation between the k-points, spin-polarised): 84 s on 16 vCPUs (Intel Xeon).", "r²SCAN+rVV10 single point with independent-particle optics (18 atoms, 64 k-points, 1 k-point for the optics, 45 empty bands, spin-polarised): 94 s on 16 vCPUs (Intel Xeon).", "Together these used 74 vCPU-minutes."]}}